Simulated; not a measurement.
{"formula": "Mg2Pb", "space_group": "Fm-3m", "property": "the elastic constants, and the bulk, shear and Young's moduli", "method": {"name": "small strains, starting from the crystal as relaxed in LAK", "program": "VASP 6.6.1", "run_in": "LAK", "as_run": ["VASP strained the relaxed crystal, in LAK."], "in_general": "The cell is strained slightly along each independent direction, its atoms are relaxed, and the elastic constants are read from the stresses, in the ground state's own method and magnetic order. The moduli are Hill's means for a dense polycrystal at 0 K. They say how a perfect crystal gives at first, and nothing of when it yields or breaks. Our DFT code, VASP or ABINIT gives the forces and stresses, and our own scripts fit the constants to them. Outside our DFT code they also relax the atoms, and they correct VASP's stress for its cutoff."}, "notes": ["VASP strained the relaxed crystal, in LAK."], "structure": {"cell": {"a": 6.935}, "sites": [["Mg", "8c", 0.25, 0.25, 0.25], ["Pb", "4a", 0, 0, 0]], "relaxed_in": "LAK", "starting_structure": "a measured one from the Crystallography Open Database"}, "values": {"bulk_modulus_in_GPa": 35, "shear_modulus_in_GPa": 27, "Young's_modulus_in_GPa": 65}, "notes_on_the_results": {"notes": ["Elastic constants in GPa (atoms relaxed under strains of about 2%): C₁₁ = 64.9, C₁₂ = 20.2, C₄₄ = 31.1.", "A polycrystal, by Hill's mean: bulk modulus 35.1 GPa, shear modulus 27.2 GPa, Young's modulus 64.9 GPa, Poisson's ratio 0.19."]}, "run_times": {"this_calculation": ["The learned potential PET-OMat, finite-difference Hessian to precondition DFT's relaxation, 2 runs (3 atoms): 6 to 7 s each on 4 vCPUs (AMD EPYC).", "VASP, LAK relaxation in a fixed cell for the elastic constants, 2 runs (3 atoms, 15×15×15 k-mesh, 3 steps): 4.5 to 4.8 min each on 16 vCPUs.", "Together these used 2.5 vCPU-hours."]}}